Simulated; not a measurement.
{"formula": "KGaPH", "space_group": "P3m1", "property": "relaxed structure and formation energy", "method": {"name": "r²SCAN", "program": "dft", "known_error": "On compounds other than oxides and halides in our tests, it missed measured formation enthalpies by 0.06 eV per atom and volumes by 1.6% on average. Its competing phases and elements may have used any of our builds. Put on one zero, their energies agreed within 0.13 meV per atom in nine of ten, but about one magnetic run in fifty ended in another state."}, "notes": ["A learned potential took the relaxation's first steps, and DFT finished it. No distortion of lower symmetry was looked for, except any that an order of spins or orbitals brings, so the crystal may be unstable against one.", "The hull is built from a list of measured and predicted phases of these elements, in the same method. Most of those were relaxed by a learned potential and then loosely by DFT, which in a few left the potential's cell as it was.", "The formation energy leaves out zero-point energy, which matters with so much hydrogen.", "The formation energy is relative to bcc K, α-Ga, black P (measured enthalpies usually start from red P or else from white P, which lies higher) and H₂ molecules.", "Our list of phases has no other structure of this formula, so none was compared.", "The gap in r²SCAN is typically 20 to 30% too narrow, by our tests."], "values": {"formation_energy_eV_per_atom": -0.5, "energy_above_hull_meV_per_atom": 0, "cohesive_energy_eV_per_atom": 2.85, "band_gap_eV": 2.33, "gap_is_direct": true, "least_direct_gap_eV": 2.33, "density_g_per_cm3": 2.94, "volume_Å3_per_atom": 19.88, "magnetic_order": "none", "dimensions_of_bonding": 3, "is_polar": true, "nearest_neighbours_Å": {"Ga–H": 1.63, "Ga–P": 2.39, "K–H": 2.56}, "neighbours": {"K": "3 H at 2.56 Å and 3 P at 3.29 Å [KH₃P₃ octahedron, angles 73 to 100°]", "Ga": "1 H at 1.63 Å and 3 P at 2.39 Å [GaHP₃ tetrahedron]", "P": "3 Ga at 2.39 Å and 3 K at 3.29 Å", "H": "1 Ga at 1.63 Å and 3 K at 2.56 Å"}, "shortest_distances_of_other_pairs_Å": {"K–Ga": 3.62, "K–K": 3.92, "Ga–Ga": 3.92}, "lowest_mixture_of_other_formulas": [{"formula": "K3Ga3P4", "space_group": "Pnna", "share_of_atoms": 0.625, "formation_energy_eV_per_atom": -0.584, "structure_is_by_analogy": true}, {"formula": "KGaH4", "space_group": "Pnma", "share_of_atoms": 0.375, "formation_energy_eV_per_atom": -0.255, "structure_is_from": "the Materials Project"}], "energy_above_that_mixture_meV_per_atom": -40}, "structure": {"cell": {"a": 3.924, "c": 5.964}, "sites": [["K", "1a", 0, 0, 0], ["Ga", "1b", "1/3", "2/3", 0.4728], ["P", "1c", "2/3", "1/3", 0.6003], ["H", "1b", "1/3", "2/3", 0.1992]], "relaxed_in": "r²SCAN", "before_relaxation": {"source": "a calculated one, made by putting other elements into a structure from the Materials Project or the Crystallography Open Database and relaxing it with the learned potential PET-OMat", "space_group": "P3m1", "cell": {"a": 3.946, "c": 6.109}, "sites": [["K", "1a", 0, 0, 0], ["Ga", "1b", "1/3", "2/3", 0.4783], ["P", "1c", "2/3", "1/3", 0.6084], ["H", "1b", "1/3", "2/3", 0.2067]]}}, "notes_on_the_results": {"notes": ["Through its 3 P and 1 H, Ga shares corners with 6 Ga (Ga–P–Ga 110°). That count leaves out K.", "No moments survive from a start with parallel spins.", "The band gap is direct, at A."]}, "run_times": {"relaxation_and_ground_state": ["r²SCAN single point, 2 runs (4 atoms): 6 s (144 k-points, spin-polarised) and 6 s (576 k-points) on 4 vCPUs (Intel Xeon).", "r²SCAN relaxation (4 atoms, 144 k-points, 6 steps): 9 s on 4 vCPUs (AMD EPYC).", "r²SCAN single point with band energies, 3 runs (4 atoms, 144 k-points): from 5 s (bands at 10 k-points) to 7 s (bands at 99 k-points) on 4 vCPUs (AMD EPYC), summing to 17 s.", "Together these used 2.5 vCPU-minutes."]}}